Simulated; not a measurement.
{"series": "Binding of C₃H₂O₄²⁻, to give Cu(I) with n × malonate, at a net charge of +1 − 2n", "what_changes": "the number of ligands, n", "about": "These values are gathered from the members' own records, and the series may have further members that aren't given here. A pair of members is compared in the methods that have both. The methods disagree on it if two put it in opposite orders, each by more than any stated margin, and it's otherwise too close to tell if one is within that margin. Signs are counted likewise. A percentage is null where the mean size is within the margin. Agreement between methods doesn't show that they're right.", "quantities": [{"quantity": "log₁₀ K of binding, with 12 outer waters", "methods_and_checks": ["Single points in def2-TZVPD and SMD water, with any CCSD(T) in a local approximation (DLPNO) and near its basis limit, on B3LYP-D4's structures and vibrations of the lowest forms that a learned potential proposed, at 25 °C. Any CCSD(T) has ωB97M-V's outer waters. All methods share their arrangements, which scatter by about 6 kJ/mol a solute, so small differences between members may be chance. Against 553 binding constants that were measured, or follow from measured constants, ωB97M-V's values with 12 outer waters were 2.5 powers of ten off on average (50% of their mean size), with a mean error of +1.8. The other methods' average misses were: PBE0-D3(BJ) 3.3, r²SCAN-D4 2.9, CCSD(T) 2.5 (on 131). Between like-charged cases that differ only in the ion or the ligand, the 2741 changes were off by 67% of their measured mean size, and 92% of the 1754 of a power of ten or more had the right sign. Within one oxidation state, the 2708 changes were off by 67% of their measured mean size, and 92% of the 1736 of a power of ten or more had the right sign. The check of ωB97M-V, whose marks were 2 powers of ten, 50% and 85%, was missed."], "members": [{"member": "n = 1", "note": "[Cu(H₂O)₄]⁺ + C₃H₂O₄²⁻ ⇌ [Cu(C₃H₂O₄)(H₂O)₂]⁻ + 2 H₂O.", "ωB97M-V": 3.4, "PBE0-D3(BJ)": 4.2, "r²SCAN-D4": 4.8, "CCSD(T)": 6.0}, {"member": "n = 2", "note": "[Cu(C₃H₂O₄)(H₂O)₂]⁻ + C₃H₂O₄²⁻ ⇌ [Cu(C₃H₂O₄)₂(H₂O)]³⁻ + H₂O.", "ωB97M-V": -3.5, "PBE0-D3(BJ)": -2.8, "r²SCAN-D4": -3.0}], "agreement": {"margin": 0.5, "all methods": {"on_each_member's_sign": {"agree": 2, "disagree": 0}, "on_each_pair's_order": {"agree": 1, "disagree": 0}}, "PBE0-D3(BJ) against ωB97M-V": {"on_each_member's_sign": {"agree": 2, "disagree": 0}, "on_each_pair's_order": {"agree": 1, "disagree": 0}, "mean_difference": 0.75, "mean_absolute_difference_as_percent_of_the_mean_size": 21.7, "mean_absolute_difference_in_changes_between_members_as_percent_of_their_mean_size": 1.4}, "r²SCAN-D4 against ωB97M-V": {"on_each_member's_sign": {"agree": 2, "disagree": 0}, "on_each_pair's_order": {"agree": 1, "disagree": 0}, "mean_difference": 0.95, "mean_absolute_difference_as_percent_of_the_mean_size": 27.5, "mean_absolute_difference_in_changes_between_members_as_percent_of_their_mean_size": 13.0}}}, {"quantity": "log₁₀ K of binding, with no outer waters", "methods_and_checks": ["Single points in def2-TZVPD and SMD water, with any CCSD(T) in a local approximation (DLPNO) and near its basis limit, on B3LYP-D4's structures and vibrations of the lowest forms that a learned potential proposed, at 25 °C. Each species' form was chosen by ωB97M-V, allowing for outer waters, and so needn't be its lowest without them, or in another method. Against 553 binding constants that were measured, or follow from measured constants, ωB97M-V's values with no outer waters were 9.3 powers of ten off on average (185% of their mean size), with a mean error of +9.3. The other methods' average misses were: PBE0-D3(BJ) 10.0, r²SCAN-D4 10.1, LC-ωPBE-D3(BJ) 10.4, CCSD(T) 9.1 (on 188). Between like-charged cases that differ only in the ion or the ligand, the 2741 changes were off by 121% of their measured mean size, and 93% of the 1754 of a power of ten or more had the right sign. Within one oxidation state, the 2708 changes were off by 120% of their measured mean size, and 93% of the 1736 of a power of ten or more had the right sign. The check of ωB97M-V, whose marks were 2 powers of ten, 50% and 85%, was missed."], "members": [{"member": "n = 1", "note": "[Cu(H₂O)₄]⁺ + C₃H₂O₄²⁻ ⇌ [Cu(C₃H₂O₄)(H₂O)₂]⁻ + 2 H₂O.", "ωB97M-V": 7.2, "PBE0-D3(BJ)": 7.7, "r²SCAN-D4": 9.4, "LC-ωPBE-D3(BJ)": 7.8, "CCSD(T)": 9.7}, {"member": "n = 2", "note": "[Cu(C₃H₂O₄)(H₂O)₂]⁻ + C₃H₂O₄²⁻ ⇌ [Cu(C₃H₂O₄)₂(H₂O)]³⁻ + H₂O.", "ωB97M-V": 3.2, "PBE0-D3(BJ)": 3.9, "r²SCAN-D4": 4.9, "LC-ωPBE-D3(BJ)": 3.8}], "agreement": {"margin": 0.5, "all methods": {"on_each_member's_sign": {"agree": 2, "disagree": 0}, "on_each_pair's_order": {"agree": 1, "disagree": 0}}, "PBE0-D3(BJ) against ωB97M-V": {"on_each_member's_sign": {"agree": 2, "disagree": 0}, "on_each_pair's_order": {"agree": 1, "disagree": 0}, "mean_difference": 0.6, "mean_absolute_difference_as_percent_of_the_mean_size": 11.5, "mean_absolute_difference_in_changes_between_members_as_percent_of_their_mean_size": 5.0}, "r²SCAN-D4 against ωB97M-V": {"on_each_member's_sign": {"agree": 2, "disagree": 0}, "on_each_pair's_order": {"agree": 1, "disagree": 0}, "mean_difference": 1.95, "mean_absolute_difference_as_percent_of_the_mean_size": 37.5, "mean_absolute_difference_in_changes_between_members_as_percent_of_their_mean_size": 12.5}, "LC-ωPBE-D3(BJ) against ωB97M-V": {"on_each_member's_sign": {"agree": 2, "disagree": 0}, "on_each_pair's_order": {"agree": 1, "disagree": 0}, "mean_difference": 0.6, "mean_absolute_difference_as_percent_of_the_mean_size": 11.5, "mean_absolute_difference_in_changes_between_members_as_percent_of_their_mean_size": 0.0}}}, {"quantity": "the product's shortest bond from the centre to that ligand, in Å", "methods_and_checks": ["B3LYP-D4 in C-PCM water, with no outer waters. Each species' form was chosen by ωB97M-V, allowing for outer waters, and so needn't be its lowest without them, or in another method."], "members": [{"member": "n = 1", "note": "In [Cu(C₃H₂O₄)(H₂O)₂]⁻.", "B3LYP-D4": 1.919}, {"member": "n = 2", "note": "In [Cu(C₃H₂O₄)₂(H₂O)]³⁻.", "B3LYP-D4": 1.913}]}]}